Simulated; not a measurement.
{"formula": "K2HgTiO4", "space_group": "C2", "property": "refractive index and optical absorption", "method": {"name": "r²SCAN by independent particles, moved to HSE06's gap, without excitons, local fields, phonons or spin–orbit coupling", "program": "dft", "known_error": "In our tests on 54 crystals with direct gaps over 1.2 eV, it missed the refractive index measured below the gap by 3% on average, while Abbe numbers were about a quarter too high, and absorption near the edge was often only half the measured."}, "notes": ["If p, d or f levels of Hg form a band edge, spin–orbit coupling mixes them, which can brighten a weak or forbidden transition, though not one that parity forbids, and can shrink the spread between polarisations.", "The onsets share the error of HSE06's gap. In our tests on 25 oxides of early transition metals to which it gave 2 to 4 eV, HSE06 missed the measured gap, mostly an edge of absorption, by 0.4 eV on average, and was usually too wide.", "Coordinates of k are in the reciprocal axes of the conventional cell.", "The remaining notes are on the crystal's structure and ground state.", "The gap in r²SCAN is typically 20 to 30% too narrow, by our tests."], "structure": {"cell": {"a": 8.646, "b": 7.246, "c": 6.002, "beta": 133.13}, "sites": [["K", "2a", 0, 0, 0], ["K", "2b", 0, 0.2111, 0.5], ["Hg", "2a", 0, 0.5183, 0], ["Ti", "2b", 0, 0.7019, 0.5], ["O", "4c", 0.1473, 0.5468, 0.4459], ["O", "4c", 0.1885, 0.8338, 0.8387]], "relaxed_in": "r²SCAN", "starting_structure": "a calculated one from the Alexandria database"}, "values": {"refractive_index_at_long_wavelengths": 1.85, "electronic_permittivity": 3.41, "refractive_index_at_589_nm": 1.89, "refractive_index_at_589_nm_by_polarisation": {"along b": 1.83, "at 6° from a": 1.83, "nearly perpendicular to the ab plane": 1.99}, "birefringence_at_long_wavelengths": 0.154, "birefringence_at_589_nm": 0.166, "abbe_number": 31, "onset_of_direct_absorption_at_1_per_μm_eV": 4.66, "onset_above_band_gap_eV": 0.83, "onset_of_direct_absorption_at_10_per_μm_eV": 4.88, "direct_absorption_at_589_nm_per_μm": 0, "efficiency_of_an_ideal_solar_cell_0.5_μm_thick_by_direct_absorption_percent": 0.0}, "ground_state": {"method": "r²SCAN", "program": "dft", "energy_above_hull_meV_per_atom": 54, "magnetic_order": "none"}, "notes_on_the_results": {"notes": ["Every transition is moved up by 1.11 eV, which makes the least direct gap 4.65 eV, as in HSE06. The band gap in HSE06 is 3.84 eV, and without phonons nothing is absorbed between the two.", "The transition across r²SCAN's least direct gap, at the zone-boundary point k = (0, 1, 0), is weak: its Kane energy 2|p|²/m is 0.31 eV, as a mean over polarisations. The first transition at that point whose mean Kane energy is 1 eV or more lies 1.98 eV higher.", "Some polarisation reaches 1 per μm at 4.65 eV, and at 4.81 eV all of them do, a spread of 0.15 eV. The first polarisation lies along b and the last at 10° from a, 90° apart.", "Up to 12 eV, the mean ε₂, smoothed by 0.1 eV, has a peak of 7.5 at 7.9 eV."]}, "run_times": {"this_property": ["HSE06 single point with band energies (8 atoms, 4×4×4 k-mesh, bands at 1 k-point): 14 s on 16 vCPUs (Intel Xeon).", "r²SCAN single point with independent-particle optics (8 atoms, 5×5×5 k-mesh, 71 bands, k·p interpolation between the k-points): 45 s on 4 vCPUs (Intel Xeon).", "r²SCAN single point with independent-particle optics (8 atoms, 5×5×5 k-mesh, 1 k-point for the optics, 21 empty bands): 34 s on 4 vCPUs (Intel Xeon).", "Together these used 9.0 vCPU-minutes."]}}